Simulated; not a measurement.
{"material": "amorphous BeZrO₃ on GaN", "family": "amorphous insulators on GaN and silicon carbide", "design": {"channel": "GaN", "host": "Zr", "guest": "Be", "share": 0.5, "nitrogen": 0}, "what": "one cell of amorphous BeZrO₃", "formula": "Be23Zr23O69", "method": "Quenched from the melt with the learned potential PET-MAD, which also gave the vibrations, and relaxed with its cell in r²SCAN (our DFT code). The gap with vibrations is from one snapshot, so its difference from the gap at rest is noisy. A gap is at Γ. It passes over one filled level for every 20 anions, and up to as many empty ones that are spread over fewer than ten atoms. The optical permittivity is from r²SCAN in VASP.", "check_against_measurements": {"summary": "Barriers for holes were compared with 18 photoemission values from three groups, mostly of simple oxides on GaN. A change of insulator within one group's values was 0.63 eV off, against 1.03 eV for predicting no change, but among the metal oxides alone it was hardly better than predicting no change. Barriers for electrons failed the same check (1.6 eV off, no better than no change), and oxynitrides, the interface's own dipole and the other properties are unchecked.", "properties": {"barrier for holes": {"bar": "missed, with an error in a change of 0.63 eV, where 0.5 was allowed and predicting no change gives 1.03", "least_change_taken_as_resolved": "0.65 eV"}}, "failed": {"barrier for electrons": "an error in a change of 1.63 eV, against a bar of 0.50 and 1.60 for predicting no change"}}, "known_limit": "Against 12 measured cases on GaN and SiC, ten of this method's conduction edges were within about 0.8 eV, as often high as low. MgO's was about 3 eV too low, and that of an oxide of Al and Ti 1.5 eV too high. So a change in the barrier for electrons between insulators was no better than predicting none.", "caveats": ["By our own rule, a cell is partly crystallised if its cations' strongest Bragg peak is over half a perfect crystal's. Glassy ones have 0.15 to 0.4 of it, and some lie between.", "The hybrid's gaps of these glasses can miss those of real films by about 2 eV either way. Silica's is 9.9 eV against a measured 8.9 (Afanas'ev and Stesmans, 2000), and MgO's barriers on GaN are 2.3 eV for holes and 0.1 for electrons, against a measured 1.2 and 2.8 (Supardan and colleagues, 2019)."], "quench_ps": 14.4, "partly_crystallised": false, "density_g_cm3": 4.467, "optical_permittivity_zz": 3.869, "gap_ev": {"r2scan": 4.212, "hse06": 5.32, "dielectric_dependent_pbe0": 6.17, "dielectric_dependent_pbe0_with_vibrations": 6.18}, "cations": {"Be": {"anions_around": 3.696, "median_bond_angstrom": 1.612}, "Zr": {"anions_around": 6.652, "median_bond_angstrom": 2.14}}, "largest_force_left_ev_angstrom": 0.054, "structure_from_learned_potential": {"lattice_angstrom": [[10.847, 0.0, 0.0], [0.0, 10.847, 0.0], [0.0, 0.0, 10.847]], "sites_fractional": [["Zr", 0.8609, 0.6003, 0.3185], ["Be", 0.4709, 0.1774, 0.4282], ["Be", 0.7739, 0.5079, 0.7491], ["Be", 0.1843, 0.7629, 0.7286], ["Zr", 0.4764, 0.1231, 0.8999], ["O", 0.4831, 0.6996, 0.5736], ["O", 0.1449, 0.0239, 0.3373], ["O", 0.9448, 0.2437, 0.1985], ["Zr", 0.7265, 0.3032, 0.9345], ["Zr", 0.3043, 0.0395, 0.6605], ["O", 0.3307, 0.1338, 0.4779], ["O", 0.2321, 0.5686, 0.3145], ["Be", 0.4574, 0.3995, 0.9979], ["O", 0.8958, 0.1157, 0.6869], ["O", 0.7166, 0.4821, 0.8833], ["O", 0.3978, 0.1927, 0.7274], ["O", 0.3127, 0.1485, 0.9768], ["O", 0.7492, 0.4637, 0.3667], ["O", 0.4134, 0.3019, 0.3566], ["Be", 0.2834, 0.2249, 0.3518], ["O", 0.5238, 0.5312, 0.0363], ["Zr", 0.8836, 0.6918, 0.6209], ["Be", 0.1705, 0.1579, 0.9741], ["Be", 0.6096, 0.8353, 0.0017], ["O", 0.4091, 0.973, 0.8048], ["O", 0.5417, 0.3008, 0.9337], ["Zr", 0.021, 0.9862, 0.7569], ["O", 0.1389, 0.2958, 0.0227], ["O", 0.6186, 0.9696, 0.9249], ["Be", 0.2356, 0.6001, 0.1736], ["O", 0.5604, 0.8549, 0.1394], ["Zr", 0.734, 0.9767, 0.7599], ["Be", 0.6148, 0.5099, 0.3112], ["O", 0.5006, 0.7745, 0.9245], ["O", 0.1551, 0.2901, 0.3817], ["O", 0.0373, 0.7512, 0.9403], ["O", 0.6901, 0.8954, 0.3396], ["Zr", 0.0131, 0.2989, 0.7825], ["O", 0.4103, 0.3896, 0.5873], ["Zr", 0.0078, 0.4061, 0.1007], ["O", 0.673, 0.1632, 0.7843], ["Be", 0.3618, 0.188, 0.1119], ["O", 0.9483, 0.5185, 0.5101], ["Be", 0.5026, 0.8345, 0.6088], ["Zr", 0.0549, 0.8598, 0.3737], ["O", 0.8957, 0.5859, 0.7696], ["O", 0.5172, 0.0553, 0.3567], ["O", 0.8979, 0.9698, 0.9129], ["O", 0.4095, 0.9283, 0.5578], ["Zr", 0.6259, 0.0342, 0.1777], ["Be", 0.4488, 0.4052, 0.451], ["O", 0.0426, 0.3113, 0.5872], ["O", 0.799, 0.4079, 0.0984], ["O", 0.5651, 0.2339, 0.5318], ["O", 0.0023, 0.4827, 0.281], ["O", 0.4905, 0.5254, 0.3903], ["Be", 0.5136, 0.8808, 0.8311], ["Zr", 0.3924, 0.6353, 0.9485], ["O", 0.494, 0.1218, 0.0984], ["O", 0.0658, 0.705, 0.6773], ["O", 0.5979, 0.378, 0.2295], ["O", 0.598, 0.8563, 0.7141], ["O", 0.6945, 0.0267, 0.5667], ["O", 0.9266, 0.0012, 0.4032], ["O", 0.9109, 0.7407, 0.4347], ["Zr", 0.3212, 0.4871, 0.718], ["O", 0.4787, 0.5707, 0.7697], ["O", 0.6668, 0.6445, 0.2477], ["Be", 0.5666, 0.6247, 0.6685], ["Zr", 0.9235, 0.1037, 0.0641], ["Be", 0.4606, 0.2652, 0.626], ["O", 0.8592, 0.2683, 0.4597], ["O", 0.9736, 0.4429, 0.9215], ["O", 0.3039, 0.9215, 0.1904], ["O", 0.8745, 0.8669, 0.6906], ["O", 0.2514, 0.6599, 0.8082], ["O", 0.7294, 0.1164, 0.324], ["Be", 0.2502, 0.3947, 0.0295], ["Zr", 0.3394, 0.9662, 0.3681], ["Be", 0.9116, 0.3823, 0.558], ["Zr", 0.9137, 0.8034, 0.0572], ["O", 0.2288, 0.8103, 0.4305], ["O", 0.7354, 0.7552, 0.9941], ["O", 0.1158, 0.054, 0.5886], ["Zr", 0.7394, 0.2043, 0.5987], ["O", 0.1443, 0.4341, 0.7643], ["O", 0.8824, 0.6262, 0.1267], ["O", 0.1891, 0.9018, 0.7433], ["O", 0.8279, 0.3663, 0.6891], ["O", 0.4533, 0.791, 0.3222], ["O", 0.8332, 0.964, 0.1608], ["O", 0.7081, 0.6025, 0.651], ["Be", 0.4607, 0.3493, 0.2286], ["Be", 0.6029, 0.7876, 0.2721], ["Be", 0.8148, 0.9814, 0.3149], ["Zr", 0.7051, 0.5771, 0.049], ["O", 0.3372, 0.443, 0.9146], ["O", 0.1115, 0.1411, 0.8296], ["O", 0.1034, 0.0597, 0.0754], ["O", 0.2924, 0.1455, 0.231], ["O", 0.3336, 0.6915, 0.119], ["O", 0.7306, 0.1784, 0.0913], ["O", 0.1691, 0.5182, 0.0753], ["Be", 0.3969, 0.8126, 0.1769], ["Be", 0.2024, 0.0368, 0.1857], ["O", 0.8972, 0.223, 0.9218], ["O", 0.2451, 0.5566, 0.5506], ["Be", 0.6453, 0.0082, 0.4262], ["Zr", 0.0613, 0.5929, 0.8482], ["Zr", 0.3625, 0.6625, 0.4305], ["Zr", 0.1198, 0.4654, 0.4362], ["Zr", 0.7687, 0.2958, 0.266], ["Zr", 0.0349, 0.1547, 0.458], ["O", 0.0249, 0.8018, 0.2112], ["O", 0.3754, 0.3445, 0.1143]]}, "structure_after_r2scan": {"lattice_angstrom": [[10.884, 0.032, -0.103], [0.032, 10.972, -0.058], [-0.103, -0.058, 10.615]], "sites_fractional": [["Zr", 0.8596, 0.5962, 0.321], ["Be", 0.4717, 0.1745, 0.4287], ["Be", 0.7759, 0.5091, 0.7495], ["Be", 0.1818, 0.7618, 0.7333], ["Zr", 0.4781, 0.1265, 0.9028], ["O", 0.484, 0.7021, 0.5717], ["O", 0.145, 0.0226, 0.3329], ["O", 0.9471, 0.2395, 0.2046], ["Zr", 0.7285, 0.3029, 0.9316], ["Zr", 0.3013, 0.0408, 0.6632], ["O", 0.3309, 0.1341, 0.4786], ["O", 0.23, 0.5664, 0.3118], ["Be", 0.4592, 0.4018, 0.9987], ["O", 0.8938, 0.1134, 0.687], ["O", 0.7151, 0.4804, 0.8817], ["O", 0.396, 0.1937, 0.7297], ["O", 0.3134, 0.1485, 0.975], ["O", 0.7496, 0.4619, 0.3699], ["O", 0.4153, 0.2979, 0.3556], ["Be", 0.2844, 0.2245, 0.3518], ["O", 0.5261, 0.5325, 0.0381], ["Zr", 0.8834, 0.6915, 0.6241], ["Be", 0.1716, 0.1562, 0.9697], ["Be", 0.6089, 0.8331, 0.0028], ["O", 0.4093, 0.9769, 0.8081], ["O", 0.5439, 0.3035, 0.9348], ["Zr", 0.021, 0.9849, 0.7528], ["O", 0.1408, 0.2969, 0.0106], ["O", 0.6181, 0.9712, 0.9328], ["Be", 0.2317, 0.5993, 0.1696], ["O", 0.5595, 0.8537, 0.1406], ["Zr", 0.7358, 0.9774, 0.7621], ["Be", 0.615, 0.5081, 0.313], ["O", 0.4983, 0.7776, 0.9218], ["O", 0.1582, 0.2914, 0.3812], ["O", 0.0368, 0.7544, 0.941], ["O", 0.6909, 0.8961, 0.3416], ["Zr", 0.0195, 0.2999, 0.7872], ["O", 0.4064, 0.386, 0.5862], ["Zr", 0.007, 0.3978, 0.1], ["O", 0.6766, 0.1634, 0.7881], ["Be", 0.3602, 0.1902, 0.1121], ["O", 0.9503, 0.5153, 0.5129], ["Be", 0.5013, 0.8354, 0.6089], ["Zr", 0.0551, 0.8626, 0.3776], ["O", 0.8926, 0.5926, 0.7788], ["O", 0.5162, 0.0524, 0.3572], ["O", 0.8941, 0.9712, 0.9113], ["O", 0.4074, 0.9292, 0.5599], ["Zr", 0.6264, 0.0322, 0.1734], ["Be", 0.4485, 0.4034, 0.4499], ["O", 0.043, 0.3072, 0.5882], ["O", 0.8017, 0.4085, 0.1019], ["O", 0.5646, 0.2318, 0.5359], ["O", 0.0025, 0.4809, 0.2791], ["O", 0.4891, 0.522, 0.3896], ["Be", 0.5145, 0.8866, 0.8335], ["Zr", 0.3964, 0.6374, 0.9477], ["O", 0.4954, 0.13, 0.104], ["O", 0.0643, 0.7026, 0.6802], ["O", 0.5978, 0.3762, 0.2291], ["O", 0.5981, 0.8605, 0.7157], ["O", 0.6936, 0.0275, 0.5684], ["O", 0.9269, 0.0034, 0.4032], ["O", 0.9142, 0.7378, 0.4335], ["Zr", 0.3208, 0.487, 0.7169], ["O", 0.4787, 0.5708, 0.7667], ["O", 0.6665, 0.6432, 0.2515], ["Be", 0.567, 0.6238, 0.6652], ["Zr", 0.9224, 0.1013, 0.0658], ["Be", 0.4577, 0.2632, 0.6268], ["O", 0.8592, 0.2681, 0.4586], ["O", 0.9703, 0.4429, 0.9213], ["O", 0.3061, 0.9228, 0.1849], ["O", 0.8741, 0.8674, 0.6873], ["O", 0.2506, 0.6601, 0.813], ["O", 0.7276, 0.116, 0.3237], ["Be", 0.2501, 0.396, 0.024], ["Zr", 0.3399, 0.9663, 0.3671], ["Be", 0.9123, 0.3803, 0.5591], ["Zr", 0.9118, 0.804, 0.0573], ["O", 0.2304, 0.8103, 0.4277], ["O", 0.7323, 0.7537, 0.9918], ["O", 0.1129, 0.0497, 0.5833], ["Zr", 0.7419, 0.2028, 0.5986], ["O", 0.1435, 0.4377, 0.7644], ["O", 0.881, 0.6304, 0.1284], ["O", 0.1877, 0.8999, 0.7418], ["O", 0.8308, 0.3665, 0.6909], ["O", 0.4542, 0.7915, 0.3235], ["O", 0.831, 0.9632, 0.1603], ["O", 0.7077, 0.6006, 0.6483], ["Be", 0.4618, 0.348, 0.2282], ["Be", 0.6033, 0.7878, 0.2742], ["Be", 0.8126, 0.9813, 0.3167], ["Zr", 0.7069, 0.578, 0.0474], ["O", 0.3396, 0.446, 0.914], ["O", 0.1155, 0.1388, 0.8232], ["O", 0.1033, 0.062, 0.0703], ["O", 0.2898, 0.1459, 0.2285], ["O", 0.3312, 0.6897, 0.1202], ["O", 0.7327, 0.1781, 0.0879], ["O", 0.1637, 0.518, 0.0681], ["Be", 0.3952, 0.8117, 0.1767], ["Be", 0.202, 0.0367, 0.1822], ["O", 0.9041, 0.2264, 0.9282], ["O", 0.2465, 0.5596, 0.5502], ["Be", 0.6429, 0.0067, 0.4277], ["Zr", 0.0625, 0.5924, 0.8564], ["Zr", 0.3611, 0.663, 0.4254], ["Zr", 0.1207, 0.4645, 0.437], ["Zr", 0.7673, 0.2948, 0.2667], ["Zr", 0.0356, 0.1565, 0.4513], ["O", 0.0281, 0.8077, 0.2099], ["O", 0.3735, 0.3462, 0.1132]]}, "run_times": ["r²SCAN and HSE06 on the channel's crystal in our DFT code (4 atoms): 11 s on 16 vCPUs (Intel Xeon).", "melt, quench and vibrations of the glass with PET-MAD, 6 runs (115 atoms): 1,049 to 3,280 s each on 4 vCPUs (AMD EPYC, Intel Xeon).", "r²SCAN relaxation of the glass in our DFT code, 6 runs (115 atoms): 118 to 645 s each on 16 vCPUs (AMD EPYC, Intel Xeon).", "levels of the glass in our DFT code, once with HSE06 and twice with dielectric-dependent PBE0, 6 runs (115 atoms): 189 to 731 s each on 16 vCPUs (AMD EPYC, Intel Xeon).", "melt and quench of the insulator on the channel with PET-MAD, 10 runs (297 atoms): 646 to 1,842 s each on 16 vCPUs (AMD EPYC, Intel Xeon).", "r²SCAN relaxation of the stack in our DFT code, 10 runs (387 atoms): 262 to 684 s each on 16 vCPUs (AMD EPYC, Intel Xeon)."]}